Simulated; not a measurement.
{"formula": "YCuC", "space_group": "C2/m", "property": "orbital make-up of the electronic states", "method": {"name": "r²SCAN, with Löwdin's projections of the states", "program": "our DFT code", "known_error": "In our tests on 61 crystals, our DFT code and VASP agreed within 0.05 eV on a centre and 1 point on a share nine times in ten, but another choice of orbitals often changes a share by 10 to 60% of itself, and typically moves a centre by 0.1 eV, or by 0.3 for an early metal's d and 0.7 for a metal's p."}, "notes": ["Our DFT code projects the states on free atoms' orbitals, made orthogonal by Löwdin's method, and our own script averages over energy, so counts and shares are approximate.", "A shell's centre is the mean energy of the middle 80% of its filled states, over all its element's atoms, and its marks are the means around their 10% and 90% points. Its count includes its share of the bonds, so a formally empty shell has one too.", "Energies are from the Fermi level, and states are counted down to −12 eV, or −17 for Y 4d and C 2p. A shell may have gaps between its marks, so its centre is a mean and needn't be a level. Weight in a distant band can pull a mark far out, and the centre too.", "Densities of states are of both spins, and are converged to about 5%, except beside narrow peaks and in dips. Those at the Fermi level are averaged over about 0.1 eV, so beside a steep edge they take in its tail.", "The rest of the states lies in shells that aren't named, such as most elements' outer s, or in no orbital, as between the atoms. Most metals' empty p shells aren't projected on, so their neighbours' counts and shares take in part of that weight.", "The d shell of Y is wide enough to take in part of the neighbours' states, so its weight in the filled states and at the Fermi level can be too high."], "values": {"filled_shells": {"Y 4d": {"electrons_per_atom": 2.1, "centre_eV": -3.0, "lower_mark_eV": -7.6, "upper_mark_eV": -0.5}, "Cu 3d": {"electrons_per_atom": 9.7, "centre_eV": -3.23, "lower_mark_eV": -4.1, "upper_mark_eV": -2.4}, "C 2p": {"electrons_per_atom": 3.2, "centre_eV": -4.83, "lower_mark_eV": -9.6, "upper_mark_eV": -1.5}}, "states_at_the_fermi_level_per_eV_per_atom": 0.4, "mean_states_per_eV_per_atom_in_ranges_from_the_fermi_level": {"−1.5 to 0 eV": 0.31, "−0.3 to 0 eV": 0.32, "0 to 0.3 eV": 0.49, "0 to 1.5 eV": 0.4}, "shares_at_the_fermi_level_percent": {"Y 4d": 48, "C 2p": 23, "Cu 3d": 6, "the rest": 23}, "states_at_the_fermi_level_per_eV_per_atom_of_its_element": {"Y 4d": 0.58, "Cu 3d": 0.073, "C 2p": 0.27}}, "structure": {"cell": {"a": 8.03, "b": 3.683, "c": 6.396, "beta": 104.09}, "sites": [["Y", "4i", 0.1113, 0, 0.2974], ["Cu", "4i", 0.3591, 0, 0.06], ["C", "4i", 0.4188, 0, 0.4356]], "relaxed_in": "r²SCAN", "starting_structure": "a calculated one from the Alexandria database"}, "ground_state": {"method": "r²SCAN", "program": "our DFT code", "energy_above_hull_meV_per_atom": 72, "magnetic_order": "none"}, "notes_on_the_results": {"notes": ["Within 1.5 eV of the Fermi level the density of states, per eV and atom and averaged over about 0.1 eV, is highest (0.50) at +0.60 eV. Within 1.5 eV of the Fermi level it is lowest (0.20) at the upper end of that range."]}, "run_times": {"this_property": ["Our DFT code, r²SCAN single point with density of states (6 atoms, 726 k-points, 4,400-point k-mesh for the density of states): 22 s on 16 vCPUs (AMD EPYC)."]}}